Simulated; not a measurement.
{"formula": "KNaThCl6", "space_group": "P-31c", "property": "band gap", "method": {"name": "HSE06, without phonons or spin–orbit coupling, but for the values that name the coupling", "program": "dft"}, "notes": ["HSE06's band edges were sought on its k-mesh, at points where the ground state's bands lie at or near their edges, and where its own levels pointed to a narrower gap. So a place that symmetry doesn't fix is usually taken from those bands, and is only rough.", "The change that spin–orbit coupling makes to the gap is from HSE06 made self-consistent with it.", "Coordinates of k are in the reciprocal axes of the conventional cell."], "structure": {"cell": {"a": 7.111, "c": 12.913}, "sites": [["K", "2b", 0, 0, 0], ["Na", "2c", "1/3", "2/3", 0.25], ["Th", "2d", "2/3", "1/3", 0.25], ["Cl", "12i", 0.0089, 0.3679, 0.6321]], "relaxed_in": "r²SCAN+rVV10", "starting_structure": "a calculated one from the Alexandria database"}, "values": {"band_gap_eV": 6.76, "gap_type": "direct", "valence_top_at": "near k = (0.67, −0.33, 0.42)", "conduction_bottom_at": "near k = (0.67, −0.33, 0.42)", "least_direct_gap_eV": 6.76, "band_gap_with_spin_orbit_eV": 6.7, "least_direct_gap_with_spin_orbit_eV": 6.7}, "ground_state": {"method": "r²SCAN+rVV10", "program": "dft", "energy_above_hull_meV_per_atom": 47, "band_gap_eV": 5.35, "band_gap_with_spin_orbit_eV": 5.26, "magnetic_order": "none"}, "notes_on_the_results": {"notes": ["The conduction bands are as low at M, to within 0.01 eV."], "on_the_method": {"known_error": "In our tests on 19 halides to which it gave over 6 eV, HSE06 was 2 eV narrower than the measured gap on average."}}, "run_times": {"this_property": ["HSE06 single point with band energies, 2 runs (18 atoms, 12 k-points): 18 s (bands at 1 k-point) and 36 s (bands at 5 k-points) on 16 vCPUs (Intel Xeon).", "HSE06+SOC single point with band energies (18 atoms, 12 k-points, bands at 1 k-point): 98 s on 32 vCPUs (Intel Xeon).", "Together these used 67 vCPU-minutes."]}}